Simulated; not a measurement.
{"formula": "KZn(CO3)F", "space_group": "P-6c2", "property": "infrared spectrum", "method": {"name": "r²SCAN, from the harmonic vibrations at Γ and the Born charges", "program": "dft", "known_error": "In our tests of r²SCAN on 200 measured infrared and Raman lines of 41 crystals, half of the frequencies were within 1.6% and nine in ten within 7%, soft ones worst, but no intensity was compared with a measurement."}, "notes": ["By symmetry, the optical modes are 2A1′ + 4E″, seen in Raman spectra alone; 4A2″, seen in infrared spectra alone; 9E′, seen in both Raman and infrared spectra; and 3A1″ + 4A2′, seen in neither.", "Only a few kinds of bond are examined in naming a mode's motion, so it may also stretch others.", "The lines are at their harmonic, transverse frequencies. Stability away from Γ wasn't calculated. Intensities are areas, averaged over directions and for a mole of the formula as it's written. A relative one has the largest as 100, and is null where symmetry forbids the line. Brackets give the direction of the field that is absorbed. Only the main shares of the kinetic energy are given.", "The remaining notes are on the crystal's structure and ground state.", "The gap in r²SCAN is typically 20 to 30% too narrow, by our tests."], "structure": {"cell": {"a": 5.003, "c": 8.368}, "sites": [["K", "2a", 0, 0, 0], ["Zn", "2d", "1/3", "2/3", 0.25], ["C", "2f", "2/3", "1/3", 0.25], ["O", "6k", 0.3971, 0.0918, 0.25], ["F", "2c", "1/3", "2/3", 0]], "relaxed_in": "r²SCAN", "starting_structure": "a measured one from the Crystallography Open Database"}, "values": {"infrared_active_lines": 13, "strongest_line_cm-1": 1451, "its_intensity_km_per_mol": 2744, "total_intensity_km_per_mol": 3725, "highest_polar_longitudinal_frequency_cm-1": 1553, "lines": [{"frequency_cm-1": 91, "symmetry": "E′ (⊥ c)", "relative_intensity": 0, "raman_active": true, "kinetic_energy": "Zn 56%, O 35%"}, {"frequency_cm-1": 99, "symmetry": "E″", "relative_intensity": null, "raman_active": true, "kinetic_energy": "F 52%, O 26%, K 22%"}, {"frequency_cm-1": 111, "symmetry": "E″", "relative_intensity": null, "raman_active": true, "kinetic_energy": "K 69%, O 16%"}, {"frequency_cm-1": 137, "symmetry": "E′ (⊥ c)", "relative_intensity": 4, "raman_active": true, "kinetic_energy": "K 77%"}, {"frequency_cm-1": 143, "symmetry": "A2″ (∥ c)", "relative_intensity": 1, "raman_active": false, "kinetic_energy": "Zn 58%, K 28%"}, {"frequency_cm-1": 164, "symmetry": "A1″", "relative_intensity": null, "raman_active": false, "kinetic_energy": "Zn 54%, O 37%"}, {"frequency_cm-1": 173, "symmetry": "E′ (⊥ c)", "relative_intensity": 3, "raman_active": true, "kinetic_energy": "F 80%"}, {"frequency_cm-1": 182, "symmetry": "A2′", "relative_intensity": null, "raman_active": false, "kinetic_energy": "K 96%"}, {"frequency_cm-1": 192, "symmetry": "A2″ (∥ c)", "relative_intensity": 7, "raman_active": false, "kinetic_energy": "K 50%, O 32%"}, {"frequency_cm-1": 213, "symmetry": "E″", "relative_intensity": null, "raman_active": true, "kinetic_energy": "O 91%", "motion": "turns CO₃ groups"}, {"frequency_cm-1": 242, "symmetry": "E″", "relative_intensity": null, "raman_active": true, "kinetic_energy": "O 67%, F 33%", "motion": "turns CO₃ groups"}, {"frequency_cm-1": 258, "symmetry": "A1″", "relative_intensity": null, "raman_active": false, "kinetic_energy": "Zn 46%, O 41%"}, {"frequency_cm-1": 277, "symmetry": "A2′", "relative_intensity": null, "raman_active": false, "kinetic_energy": "O 72%, F 26%", "motion": "turns CO₃ groups"}, {"frequency_cm-1": 283, "symmetry": "E′ (⊥ c)", "relative_intensity": 0, "raman_active": true, "kinetic_energy": "O 45%, Zn 44%", "motion": "shifts CO₃ groups"}, {"frequency_cm-1": 284, "symmetry": "E′ (⊥ c)", "relative_intensity": 13, "raman_active": true, "kinetic_energy": "O 46%, Zn 42%", "motion": "shifts CO₃ groups"}, {"frequency_cm-1": 333, "symmetry": "A1′", "relative_intensity": null, "raman_active": true, "kinetic_energy": "O 100%", "motion": "turns CO₃ groups"}, {"frequency_cm-1": 348, "symmetry": "A2″ (∥ c)", "relative_intensity": 4, "raman_active": false, "kinetic_energy": "F 83%", "motion": "stretches Zn–F"}, {"frequency_cm-1": 419, "symmetry": "A2′", "relative_intensity": null, "raman_active": false, "kinetic_energy": "F 70%, O 27%", "motion": "stretches Zn–F"}, {"frequency_cm-1": 747, "symmetry": "E′ (⊥ c)", "relative_intensity": 0, "raman_active": true, "kinetic_energy": "O 92%", "motion": "bends CO₃ groups"}, {"frequency_cm-1": 748, "symmetry": "E′ (⊥ c)", "relative_intensity": 0, "raman_active": true, "kinetic_energy": "O 92%", "motion": "bends CO₃ groups"}, {"frequency_cm-1": 829, "symmetry": "A2″ (∥ c)", "relative_intensity": 1, "raman_active": false, "kinetic_energy": "C 80%, O 20%", "motion": "bends CO₃ groups"}, {"frequency_cm-1": 839, "symmetry": "A1″", "relative_intensity": null, "raman_active": false, "kinetic_energy": "C 78%, O 22%", "motion": "bends CO₃ groups"}, {"frequency_cm-1": 1103, "symmetry": "A2′", "relative_intensity": null, "raman_active": false, "kinetic_energy": "O 100%", "motion": "stretches C–O symmetrically"}, {"frequency_cm-1": 1104, "symmetry": "A1′", "relative_intensity": null, "raman_active": true, "kinetic_energy": "O 100%", "motion": "stretches C–O symmetrically"}, {"frequency_cm-1": 1446, "symmetry": "E′ (⊥ c)", "relative_intensity": 1, "raman_active": true, "kinetic_energy": "C 73%, O 27%", "motion": "stretches C–O antisymmetrically"}, {"frequency_cm-1": 1451, "symmetry": "E′ (⊥ c)", "relative_intensity": 100, "raman_active": true, "kinetic_energy": "C 73%, O 27%", "motion": "stretches C–O antisymmetrically"}]}, "ground_state": {"method": "r²SCAN", "program": "dft", "energy_above_hull_meV_per_atom": 0, "magnetic_order": "none"}, "notes_on_the_results": {"notes": ["The Born charges, as means over directions and each element's atoms, are 1.20 for K, 2.25 for Zn, 2.17 for C, −1.46 for O and −1.22 for F. A line's dipole needn't follow from the mean Born charges, since their principal values run from 0.26 to 3.12 for C, from −2.53 to −0.69 for O and from −1.76 to −0.95 for F."]}, "run_times": {"this_property": ["r²SCAN DFPT Γ-point phonons, permittivity and Born charges with their ground state (14 atoms, 75 k-points, further k-points of its own for the field's response): 24 s on 16 vCPUs (AMD EPYC)."]}}